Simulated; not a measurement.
{"formula": "Ba7H12At2", "space_group": "P-6", "property": "refractive index and optical absorption", "method": {"name": "r²SCAN by independent particles, moved to HSE06's gap, without excitons, local fields, phonons or spin–orbit coupling", "program": "dft", "known_error": "In our tests on 54 crystals with direct gaps over 1.2 eV, it missed the refractive index measured below the gap by 3% on average, while Abbe numbers were about a quarter too high, and absorption near the edge was often only half the measured."}, "notes": ["If p, d or f levels of At form a band edge, spin–orbit coupling mixes them, which can brighten a weak or forbidden transition, though not one that parity forbids, and can shrink the spread between polarisations.", "The onsets rest on HSE06's gap, which is too narrow in such halides, and leave out excitons, which lower a real edge and so take back part of that error. In our tests on five, that gap lay from 1.5 eV under the measured edge of absorption to 0.3 above it.", "Coordinates of k are in the reciprocal axes of the conventional cell.", "The remaining notes are on the crystal's structure and ground state.", "Nearly all the compounds of At from which the hull is built are copies of like elements' compounds, so a missing competing phase is likelier than usual.", "Spin–orbit coupling, left out unless a result names it, is strong in At. In our r²SCAN tests it raised four astatides' formation energies by 0.2 eV per At atom, lowered KAtF₄'s by as much, and narrowed the astatides' gaps by up to 0.9 eV.", "The gap in r²SCAN is typically 20 to 30% too narrow, by our tests.", "With spin–orbit coupling a gap in r²SCAN is usually too narrow, so it needn't be nearer the real one than the gap without."], "caution": "Some of these results are doubtful; see the notes after them.", "structure": {"cell": {"a": 10.856, "c": 4.454}, "sites": [["Ba", "1a", 0, 0, 0], ["Ba", "3j", 0.3987, 0.0847, 0], ["Ba", "3k", 0.095, 0.7142, 0.5], ["H", "3j", 0.1299, 0.2718, 0], ["H", "3j", 0.4228, 0.3559, 0], ["H", "3k", 0.0546, 0.4415, 0.5], ["H", "3k", 0.208, 0.0929, 0.5], ["At", "1c", "1/3", "2/3", 0], ["At", "1f", "2/3", "1/3", 0.5]], "relaxed_in": "r²SCAN", "starting_structure": "a guess, made by putting other elements into another crystal's structure, with its cell estimated from like compounds, by learned potentials and a fit to DFT's volumes"}, "values": {"refractive_index_at_long_wavelengths": 2.04, "electronic_permittivity": 4.16, "refractive_index_at_589_nm": 2.12, "refractive_index_at_589_nm_by_polarisation": {"across c": 2.13, "along c": 2.11}, "birefringence_at_long_wavelengths": 0.013, "birefringence_at_589_nm": 0.022, "abbe_number": 17, "onset_of_direct_absorption_at_1_per_μm_eV": 4.14, "onset_above_band_gap_eV": 0.22, "onset_of_direct_absorption_at_10_per_μm_eV": 4.41, "direct_absorption_at_589_nm_per_μm": 0, "efficiency_of_an_ideal_solar_cell_0.5_μm_thick_by_direct_absorption_percent": 0.0}, "ground_state": {"method": "r²SCAN", "program": "dft", "energy_above_hull_meV_per_atom": 11, "magnetic_order": "none"}, "notes_on_the_results": {"notes": ["Every transition is moved up by 0.49 eV, which makes the least direct gap 4.08 eV, as in HSE06. The band gap in HSE06 is 3.92 eV, and without phonons nothing is absorbed between the two.", "The transition across r²SCAN's least direct gap, at a point near k = (0.25, 0, 0), is weak: its Kane energy 2|p|²/m is 0.10 eV, as a mean over polarisations (0.15 across c and 0.00 along c). The first transition at that point whose mean Kane energy is 1 eV or more lies 0.34 eV higher.", "Some polarisation reaches 1 per μm at 4.11 eV, and at 4.46 eV all of them do, a spread of 0.34 eV. By axis, it is first reached at 4.11 eV across c and 4.46 eV along c.", "Up to 11 eV, the mean ε₂, smoothed by 0.1 eV, has a peak of 7.4 at 5.5 eV.", "Spin–orbit coupling, which is left out, narrows the least direct gap by 0.33 eV, and may move the onsets by as much."]}, "run_times": {"this_property": ["HSE06 single point with band energies (21 atoms, 20 k-points, bands at 6 k-points): 2.4 min on 16 vCPUs (Intel Xeon).", "r²SCAN single point with independent-particle optics, 2 runs (21 atoms, 63 k-points): 1.7 min (1 k-point for the optics, 80 empty bands) and 47 min (121 empty bands, k·p interpolation between the k-points) on 4 vCPUs (Intel Xeon).", "Together these used 3.9 vCPU-hours."]}}